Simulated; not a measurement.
{"step": "AlHCl* → AlCl* + H*", "face": "Al₃Sc(111)", "about": "Part of a network of reactions for the thermal atomic layer deposition of Al3Sc on itself. The slab was cut from the crystal at rev-vdW-DF2's lattice (a = 4.094 Å), and is 7.3 Å thick, with its lowest 50% of atoms held and Al and Sc outermost. In rev-vdW-DF2 it had the lowest surface energy of 9 endings of 5 low-index faces that aren't polar, each in its smallest cell, at chemical potentials midway between those of the film's equilibria with its two neighbouring solids. In rev-vdW-DF2's tests of this slab with Cl, CO and an adatom, a finer k-mesh than the energies' moved an energy of adsorption by up to 0.03 eV (2.3%), a wider cell (where the site was the same) by 0.04 eV (2.8%), and more held layers by 0.11 eV (7.6%), where the percentages are of those energies' mean size.", "method": "Plane-wave PAW DFT in our DFT code. rev-vdW-DF2 made the structures and vibrations, from starts that learned potentials proposed, and r²SCAN+rVV10, optB88-vdW and RPBE are single points on those structures. optB88-vdW is close kin to rev-vdW-DF2, so their agreement shows little, and RPBE has no dispersion, so it binds large fragments too weakly. A star marks what is adsorbed. Each fragment is alone in its cell on a clean face, where a film that grows is crowded and rough. Energies are electronic, with no zero-point energy unless they say so. The slab is Al48Sc16, with its lowest 32 atoms held, in a cell of 1.16 nm² by 25 Å, with a dipole correction. Its k-mesh is 2×2 shifted for structures and 3×3 shifted for energies, which are extrapolated from a Gaussian smearing of 0.2 eV. Each energy had a search for lower electronic states. rev-vdW-DF2's also tested for a magnet, and the other methods have spin only where it found one. Wavenumbers are with the slab held still, so by the reduced mass the stretch of a bond to one of its atoms is too low, by up to about half where that atom is much the lighter. Reactants and products are each at their lowest found, and apart, from runs that aren't among those timed here. Atoms count as bonded within 1.22 times the sum of their covalent radii plus 0.1 Å, and hollows of different stacking aren't told apart.", "search": "The learned potential PET-MAD began 18 scans and 40 guesses with the bonds half made, and refined the lowest, which it also tried at 24 other places. Another learned potential climbed from 32 copies of the lowest tops. DFT tried 2 of the lowest paths, and a lower one may exist. Moves between sites and conformers are taken to be faster than the step. One calculator jumped between all these structures, which is the likely cause of any warning on its trajectory's energy.", "known_errors": ["Against 15 barriers of small molecules on Ru, Rh, Ir and NiAl, derived from measurements (three are those of functionals that match molecular beams, one of them RPBE), the mean absolute error was 0.41 eV (46% of the mean size) in rev-vdW-DF2, 0.50 (55%) in r²SCAN+rVV10, 0.35 (39%) in optB88-vdW and 0.16 (18%) in RPBE. On average rev-vdW-DF2 put the 7 from the gas 0.56 eV (77%) too low, the 5 splittings on the surface 0.29 eV (31%) too low and the 3 recombinations 0.28 eV (22%) too high. In rev-vdW-DF2, 29 differences between them of over 0.2 eV (0.87 on average) were 58% off, and 86% had the right sign. So rev-vdW-DF2 missed our pass mark (0.2 eV and 25%, with differences under 50% off and 85% right in sign). RPBE met it. Trends between faces are barely tested. No measured case had a halogen, a precursor or a large ligand, or was on Mo or a silicide.", "In all 26 whole reactions that were checked against tabulated enthalpies (of metal halides, carbonyls and RuO₄), all four methods put the way from the gaseous precursor to the film too far uphill, by a mean 1.6 to 1.9 eV a molecule (47% to 57% of the mean size). Their spread doesn't show this error, and how it's shared among the steps is unknown.", "A random 162 steps were searched again on PET-MAD alone, about three times as hard and from another seed. In rev-vdW-DF2 its top was over 0.1 eV lower (about 14% of a typical barrier) in 24, and that much higher in 11. Only 10 of the lower ones were converged saddles that lead to the products, and those were at most 0.5 eV lower.", "As a test of the program alone, VASP made r²SCAN+rVV10 single points on the same structures for 1099 steps of smaller fragments without spin. Its barriers differed from our DFT code's by a mean 0.004 eV (0.6% of their mean size), and by at most 0.03."], "outcome": "The top is a saddle that was converged on DFT's forces, with a negative curvature along its mode. DFT relaxations from its two sides gave the structures before and after it. Those could stop at 0.05 eV/Å, so either may be a shelf and no true minimum.", "top_above_the_reactants_eV": {"rev-vdW-DF2": 0.42, "r²SCAN+rVV10": 0.33, "optB88-vdW": 0.46, "RPBE": 0.35, "range": "0.13 eV, 33% of their mean size (0.13 eV without RPBE)"}, "reaction_energy_eV": {"rev-vdW-DF2": -0.11, "r²SCAN+rVV10": -0.26, "optB88-vdW": -0.08, "RPBE": -0.21, "range": "0.18 eV, 109% of their mean size (0.18 eV without RPBE)", "signs": "agree"}, "rates": {"about": "By transition-state theory, at kT/h over the highest in free energy of the top and the two sides, with no tunnelling, diffusion or count of equivalent paths. Where two fragments meet, a constant is per site, and is to be multiplied by both coverages. The adsorbate's atoms vibrate harmonically on a rigid slab, with imaginary modes and those under 50 cm⁻¹ raised to that, which understates the entropy of what is loosely bound.", "°C": [200, 300, 400], "forward": {"rev-vdW-DF2_zero_point_change_to_the_top_eV": -0.06, "rev-vdW-DF2_prefactor_over_the_top_at_300_°C_per_s": "1.1e+13", "log10_rate_constant_per_s": {"rev-vdW-DF2": [9.1, 9.8, 10.4], "r²SCAN+rVV10": [10.0, 10.6, 11.0], "optB88-vdW": [8.7, 9.5, 10.1], "RPBE": [9.8, 10.4, 10.9], "range": [1.3, 1.1, 0.9], "range_without_RPBE": [1.3, 1.1, 0.9]}}, "backward": {"rev-vdW-DF2_zero_point_change_to_the_top_eV": -0.03, "rev-vdW-DF2_prefactor_over_the_top_at_300_°C_per_s": "1.2e+13", "log10_rate_constant_per_s": {"rev-vdW-DF2": [7.7, 8.6, 9.3], "r²SCAN+rVV10": [7.0, 8.1, 8.9], "optB88-vdW": [7.6, 8.6, 9.3], "RPBE": [7.4, 8.4, 9.1], "range": [0.7, 0.5, 0.4], "range_without_RPBE": [0.7, 0.5, 0.4]}}}, "in_rev-vdW-DF2": {"apart": {"AlHCl*": "Al to 2 Al and 1 Sc; H to 1 Sc", "AlCl*": "Al to 3 Al", "H*": "H to 2 Al and 1 Sc"}, "along_the_path": {"before": {"eV_against_the_top_on_the_structures_mesh": -0.08, "parting_Al1–H3_Å": 1.86, "bonded": "Al to 3 Al; H to 1 Al and 1 Sc"}, "top": {"eV_against_the_top_on_the_structures_mesh": 0.0, "parting_Al1–H3_Å": 2.32, "bonded": "Al to 3 Al; H to 1 Al and 1 Sc"}, "after": {"eV_against_the_top_on_the_structures_mesh": -0.5, "parting_Al1–H3_Å": 4.63, "bonded": "Al to 3 Al; H to 2 Al and 1 Sc"}}, "at_the_top": {"bonds_to_the_slab_Å": {"Al1–Al(s)": [2.59, 2.61, 2.71], "H3–Al(s)": [1.76], "H3–Sc(s)": [2.08]}, "own_bonds_Å": {"Al1–Cl2": 2.12}, "bader_charge_e": -0.93, "bader_charges_e": {"Al1": 0.67, "Cl2": -0.81, "H3": -0.79}, "work_function_eV": {"clean": 4.43, "with_it": 4.87}, "d_band_centre_of_the_bonded_atoms_when_clean_eV": 1.95, "largest_move_of_a_slab_atom_Å": 0.26, "wavenumbers_cm-1": "479i 42 45 130 147 161 515 926 1179", "structure_Å": "Al1 0.00 0.00 1.73; Cl2 -0.17 0.25 3.83; H3 -1.21 1.88 1.09; Al(s) -0.15 -1.87 -0.09; Al(s) -1.74 0.79 -0.19; Al(s) 1.53 0.87 -0.18; Sc(s) -0.15 3.20 -0.11"}}, "run_times": ["a search for a fragment's poses with the learned potential PET-MAD (67 atoms): 131 s on 16 vCPUs (AMD EPYC).", "a search for a step's saddles with the learned potential PET-MAD (67 atoms): 827 s on 16 vCPUs (AMD EPYC).", "rev-vdW-DF2 search for a saddle and its ends in our DFT code, with the learned potential PET-MAD choosing the steps (67 atoms): 451 s on 16 vCPUs (AMD EPYC).", "rev-vdW-DF2 relaxation of a slab in our DFT code (64 atoms): 17 s on 16 vCPUs (AMD EPYC).", "rev-vdW-DF2 single point on a slab in our DFT code, with a search for lower electronic states, 3 runs (64 to 67 atoms): 14 to 204 s each on 16 vCPUs (AMD EPYC).", "r²SCAN+rVV10 single point on a slab in our DFT code, with a search for lower electronic states, 2 runs (64 to 67 atoms): 59 to 127 s each on 16 vCPUs (AMD EPYC, Intel Xeon).", "optB88-vdW single point on a slab in our DFT code, with a search for lower electronic states, 2 runs (64 to 67 atoms): 23 to 36 s each on 16 vCPUs (AMD EPYC).", "RPBE single point on a slab in our DFT code, with a search for lower electronic states, 2 runs (64 to 67 atoms): 12 to 26 s each on 16 vCPUs (AMD EPYC).", "searches for saddles and their ends with a learned potential, and not DFT (67 atoms): 21 s on one shared H100.", "rev-vdW-DF2 force constants of an adsorbate by finite differences in our DFT code (67 atoms): 180 s on 16 vCPUs (AMD EPYC)."]}